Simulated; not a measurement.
{"series": "A molecule breaks one of a surface atom's bonds (the etchant: H₂O; the proton's relay: none; the surface: Si(100)-(2×1), with one H on each dimer atom; the site: 1; the bond: to *Si (a back bond); the atom's bonds to the solid: 3)", "what_changes": "the atom's end groups", "about": "These values are gathered from the members' own records, and the series may have further members that aren't given here. A pair of members is compared in the methods that have both. The methods disagree on it if two put it in opposite orders, each by more than any stated margin, and it's otherwise too close to tell if one is within that margin. Signs are counted likewise. A percentage is null where the mean size is within the margin. Agreement between methods doesn't show that they're right.", "quantities": [{"quantity": "the barrier from the lowest earlier minimum on the surface to the saddle, in eV", "methods_and_checks": ["Plane-wave PAW DFT on slabs in the DFT code, with no zero-point terms. A learned potential proposed the structures, r²SCAN+rVV10 converged them, and any other method is a single point on those. Where 17 saddles from the same search were set against experiments, mostly for small molecules on silicon and metals, r²SCAN+rVV10's energy from the gas was off by 0.38 eV on average (70% of their mean size), and too low in 16. Against seven measured activation energies of eliminations from silanes, halodisilanes and germanes in the gas, r²SCAN+rVV10 with zero-point terms was off by 0.18 eV on average (8%), and missed our mark on the changes between like reactions (0.28 eV off, or about 100% of their mean size). On those molecules ωB97M-V (7%) and CCSD(T) (5%) met our marks. The highest step of one atom's removal didn't predict the measured activation energies of eight whole etches of Si and SiO₂, and missed our mark. Three of those, all by halogens or their atoms, had a stage for which no path to a stable product was found, and the other five were off by 0.8 eV on average (about 80%). RPBE has no dispersion term, so can put a state that dispersion binds, as it does a large adsorbed molecule, far too high. The methods' agreement is therefore also counted without it. A value “on a cluster” is a hybrid's on the slab, corrected to the named method on a cluster that is cut from it, and so isn't independent of that hybrid's."], "members": [{"member": "F", "note": "Its own record lists a doubt.", "r²SCAN+rVV10": 1.4, "CCSD(T) on a cluster": 1.66, "HSE06-D3(BJ)": 1.46, "rev-vdW-DF2": 1.37, "RPBE": 1.49, "ωB97M-V": 1.55}, {"member": "H", "note": "Its own record lists a doubt.", "r²SCAN+rVV10": 1.57, "CCSD(T) on a cluster": 1.81, "HSE06-D3(BJ)": 1.59, "rev-vdW-DF2": 1.5, "RPBE": 1.6, "ωB97M-V": 1.72}], "agreement": {"margin": 0.03, "all methods but CCSD(T) on a cluster and RPBE": {"on_each_member's_sign": {"agree": 2, "disagree": 0}, "on_each_pair's_order": {"agree": 1, "disagree": 0}}, "all methods": {"on_each_member's_sign": {"agree": 2, "disagree": 0}, "on_each_pair's_order": {"agree": 1, "disagree": 0}}, "HSE06-D3(BJ) against r²SCAN+rVV10": {"on_each_member's_sign": {"agree": 2, "disagree": 0}, "on_each_pair's_order": {"agree": 1, "disagree": 0}, "mean_difference": 0.04, "mean_absolute_difference_as_percent_of_the_mean_size": 2.7, "mean_absolute_difference_in_changes_between_members_as_percent_of_their_mean_size": 23.5}, "rev-vdW-DF2 against r²SCAN+rVV10": {"on_each_member's_sign": {"agree": 2, "disagree": 0}, "on_each_pair's_order": {"agree": 1, "disagree": 0}, "mean_difference": -0.05, "mean_absolute_difference_as_percent_of_the_mean_size": 3.4, "mean_absolute_difference_in_changes_between_members_as_percent_of_their_mean_size": 23.5}, "ωB97M-V against r²SCAN+rVV10": {"on_each_member's_sign": {"agree": 2, "disagree": 0}, "on_each_pair's_order": {"agree": 1, "disagree": 0}, "mean_difference": 0.15, "mean_absolute_difference_as_percent_of_the_mean_size": 10.1, "mean_absolute_difference_in_changes_between_members_as_percent_of_their_mean_size": 0.0}, "CCSD(T) on a cluster against r²SCAN+rVV10": {"on_each_member's_sign": {"agree": 2, "disagree": 0}, "on_each_pair's_order": {"agree": 1, "disagree": 0}, "mean_difference": 0.25, "mean_absolute_difference_as_percent_of_the_mean_size": 16.8, "mean_absolute_difference_in_changes_between_members_as_percent_of_their_mean_size": 11.8}, "RPBE against r²SCAN+rVV10": {"on_each_member's_sign": {"agree": 2, "disagree": 0}, "on_each_pair's_order": {"agree": 1, "disagree": 0}, "mean_difference": 0.06, "mean_absolute_difference_as_percent_of_the_mean_size": 4.0, "mean_absolute_difference_in_changes_between_members_as_percent_of_their_mean_size": 35.3}}}, {"quantity": "the largest rise on the whole way from the reactants to the products, any desorption included, in eV", "methods_and_checks": ["Plane-wave PAW DFT on slabs in the DFT code, with no zero-point terms. A learned potential proposed the structures, r²SCAN+rVV10 converged them, and any other method is a single point on those. Where 17 saddles from the same search were set against experiments, mostly for small molecules on silicon and metals, r²SCAN+rVV10's energy from the gas was off by 0.38 eV on average (70% of their mean size), and too low in 16. Against seven measured activation energies of eliminations from silanes, halodisilanes and germanes in the gas, r²SCAN+rVV10 with zero-point terms was off by 0.18 eV on average (8%), and missed our mark on the changes between like reactions (0.28 eV off, or about 100% of their mean size). On those molecules ωB97M-V (7%) and CCSD(T) (5%) met our marks. The highest step of one atom's removal didn't predict the measured activation energies of eight whole etches of Si and SiO₂, and missed our mark. Three of those, all by halogens or their atoms, had a stage for which no path to a stable product was found, and the other five were off by 0.8 eV on average (about 80%). RPBE has no dispersion term, so can put a state that dispersion binds, as it does a large adsorbed molecule, far too high. The methods' agreement is therefore also counted without it. A value “on a cluster” is a hybrid's on the slab, corrected to the named method on a cluster that is cut from it, and so isn't independent of that hybrid's."], "members": [{"member": "F", "note": "Its own record lists a doubt.", "r²SCAN+rVV10": 1.4, "CCSD(T) on a cluster": 1.66, "HSE06-D3(BJ)": 1.46, "rev-vdW-DF2": 1.37, "RPBE": 1.54, "ωB97M-V": 1.55}, {"member": "H", "note": "Its own record lists a doubt.", "r²SCAN+rVV10": 1.57, "CCSD(T) on a cluster": 1.81, "HSE06-D3(BJ)": 1.59, "rev-vdW-DF2": 1.5, "RPBE": 1.71, "ωB97M-V": 1.72}], "agreement": {"margin": 0.03, "all methods but CCSD(T) on a cluster and RPBE": {"on_each_member's_sign": {"agree": 2, "disagree": 0}, "on_each_pair's_order": {"agree": 1, "disagree": 0}}, "all methods": {"on_each_member's_sign": {"agree": 2, "disagree": 0}, "on_each_pair's_order": {"agree": 1, "disagree": 0}}, "HSE06-D3(BJ) against r²SCAN+rVV10": {"on_each_member's_sign": {"agree": 2, "disagree": 0}, "on_each_pair's_order": {"agree": 1, "disagree": 0}, "mean_difference": 0.04, "mean_absolute_difference_as_percent_of_the_mean_size": 2.7, "mean_absolute_difference_in_changes_between_members_as_percent_of_their_mean_size": 23.5}, "rev-vdW-DF2 against r²SCAN+rVV10": {"on_each_member's_sign": {"agree": 2, "disagree": 0}, "on_each_pair's_order": {"agree": 1, "disagree": 0}, "mean_difference": -0.05, "mean_absolute_difference_as_percent_of_the_mean_size": 3.4, "mean_absolute_difference_in_changes_between_members_as_percent_of_their_mean_size": 23.5}, "ωB97M-V against r²SCAN+rVV10": {"on_each_member's_sign": {"agree": 2, "disagree": 0}, "on_each_pair's_order": {"agree": 1, "disagree": 0}, "mean_difference": 0.15, "mean_absolute_difference_as_percent_of_the_mean_size": 10.1, "mean_absolute_difference_in_changes_between_members_as_percent_of_their_mean_size": 0.0}, "CCSD(T) on a cluster against r²SCAN+rVV10": {"on_each_member's_sign": {"agree": 2, "disagree": 0}, "on_each_pair's_order": {"agree": 1, "disagree": 0}, "mean_difference": 0.25, "mean_absolute_difference_as_percent_of_the_mean_size": 16.8, "mean_absolute_difference_in_changes_between_members_as_percent_of_their_mean_size": 11.8}, "RPBE against r²SCAN+rVV10": {"on_each_member's_sign": {"agree": 2, "disagree": 0}, "on_each_pair's_order": {"agree": 1, "disagree": 0}, "mean_difference": 0.14, "mean_absolute_difference_as_percent_of_the_mean_size": 9.4, "mean_absolute_difference_in_changes_between_members_as_percent_of_their_mean_size": 0.0}}}, {"quantity": "the saddle's energy from the gas, in eV", "methods_and_checks": ["Plane-wave PAW DFT on slabs in the DFT code, with no zero-point terms. A learned potential proposed the structures, r²SCAN+rVV10 converged them, and any other method is a single point on those. Where 17 saddles from the same search were set against experiments, mostly for small molecules on silicon and metals, r²SCAN+rVV10's energy from the gas was off by 0.38 eV on average (70% of their mean size), and too low in 16. Against seven measured activation energies of eliminations from silanes, halodisilanes and germanes in the gas, r²SCAN+rVV10 with zero-point terms was off by 0.18 eV on average (8%), and missed our mark on the changes between like reactions (0.28 eV off, or about 100% of their mean size). On those molecules ωB97M-V (7%) and CCSD(T) (5%) met our marks. The highest step of one atom's removal didn't predict the measured activation energies of eight whole etches of Si and SiO₂, and missed our mark. Three of those, all by halogens or their atoms, had a stage for which no path to a stable product was found, and the other five were off by 0.8 eV on average (about 80%). RPBE has no dispersion term, so can put a state that dispersion binds, as it does a large adsorbed molecule, far too high. The methods' agreement is therefore also counted without it. A value “on a cluster” is a hybrid's on the slab, corrected to the named method on a cluster that is cut from it, and so isn't independent of that hybrid's."], "members": [{"member": "F", "note": "Its own record lists a doubt.", "r²SCAN+rVV10": 1.05, "CCSD(T) on a cluster": 1.31, "HSE06-D3(BJ)": 1.16, "rev-vdW-DF2": 1.07, "RPBE": 1.54, "ωB97M-V": 1.18}, {"member": "H", "note": "Its own record lists a doubt.", "r²SCAN+rVV10": 1.32, "CCSD(T) on a cluster": 1.57, "HSE06-D3(BJ)": 1.36, "rev-vdW-DF2": 1.29, "RPBE": 1.71, "ωB97M-V": 1.45}], "agreement": {"margin": 0.03, "all methods but CCSD(T) on a cluster and RPBE": {"on_each_member's_sign": {"agree": 2, "disagree": 0}, "on_each_pair's_order": {"agree": 1, "disagree": 0}}, "all methods": {"on_each_member's_sign": {"agree": 2, "disagree": 0}, "on_each_pair's_order": {"agree": 1, "disagree": 0}}, "HSE06-D3(BJ) against r²SCAN+rVV10": {"on_each_member's_sign": {"agree": 2, "disagree": 0}, "on_each_pair's_order": {"agree": 1, "disagree": 0}, "mean_difference": 0.075, "mean_absolute_difference_as_percent_of_the_mean_size": 6.3, "mean_absolute_difference_in_changes_between_members_as_percent_of_their_mean_size": 25.9}, "rev-vdW-DF2 against r²SCAN+rVV10": {"on_each_member's_sign": {"agree": 2, "disagree": 0}, "on_each_pair's_order": {"agree": 1, "disagree": 0}, "mean_difference": -0.005, "mean_absolute_difference_as_percent_of_the_mean_size": 2.1, "mean_absolute_difference_in_changes_between_members_as_percent_of_their_mean_size": 18.5}, "ωB97M-V against r²SCAN+rVV10": {"on_each_member's_sign": {"agree": 2, "disagree": 0}, "on_each_pair's_order": {"agree": 1, "disagree": 0}, "mean_difference": 0.13, "mean_absolute_difference_as_percent_of_the_mean_size": 11.0, "mean_absolute_difference_in_changes_between_members_as_percent_of_their_mean_size": 0.0}, "CCSD(T) on a cluster against r²SCAN+rVV10": {"on_each_member's_sign": {"agree": 2, "disagree": 0}, "on_each_pair's_order": {"agree": 1, "disagree": 0}, "mean_difference": 0.255, "mean_absolute_difference_as_percent_of_the_mean_size": 21.5, "mean_absolute_difference_in_changes_between_members_as_percent_of_their_mean_size": 3.7}, "RPBE against r²SCAN+rVV10": {"on_each_member's_sign": {"agree": 2, "disagree": 0}, "on_each_pair's_order": {"agree": 1, "disagree": 0}, "mean_difference": 0.44, "mean_absolute_difference_as_percent_of_the_mean_size": 37.1, "mean_absolute_difference_in_changes_between_members_as_percent_of_their_mean_size": 37.0}}}, {"quantity": "the adsorption energy, in eV", "methods_and_checks": ["Plane-wave PAW DFT on slabs in the DFT code, with no zero-point terms. A learned potential proposed the structures, r²SCAN+rVV10 converged them, and any other method is a single point on those. Where 17 saddles from the same search were set against experiments, mostly for small molecules on silicon and metals, r²SCAN+rVV10's energy from the gas was off by 0.38 eV on average (70% of their mean size), and too low in 16. Against seven measured activation energies of eliminations from silanes, halodisilanes and germanes in the gas, r²SCAN+rVV10 with zero-point terms was off by 0.18 eV on average (8%), and missed our mark on the changes between like reactions (0.28 eV off, or about 100% of their mean size). On those molecules ωB97M-V (7%) and CCSD(T) (5%) met our marks. The highest step of one atom's removal didn't predict the measured activation energies of eight whole etches of Si and SiO₂, and missed our mark. Three of those, all by halogens or their atoms, had a stage for which no path to a stable product was found, and the other five were off by 0.8 eV on average (about 80%). RPBE has no dispersion term, so can put a state that dispersion binds, as it does a large adsorbed molecule, far too high. The methods' agreement is therefore also counted without it. A value “on a cluster” is a hybrid's on the slab, corrected to the named method on a cluster that is cut from it, and so isn't independent of that hybrid's."], "members": [{"member": "F", "note": "Its own record lists a doubt.", "r²SCAN+rVV10": -0.35, "CCSD(T) on a cluster": -0.34, "HSE06-D3(BJ)": -0.31, "rev-vdW-DF2": -0.3, "RPBE": 0.06, "ωB97M-V": -0.37}, {"member": "H", "note": "Its own record lists a doubt.", "r²SCAN+rVV10": -0.25, "CCSD(T) on a cluster": -0.24, "HSE06-D3(BJ)": -0.22, "rev-vdW-DF2": -0.21, "RPBE": 0.11, "ωB97M-V": -0.26}], "agreement": {"margin": 0.03, "all methods but CCSD(T) on a cluster and RPBE": {"on_each_member's_sign": {"agree": 2, "disagree": 0}, "on_each_pair's_order": {"agree": 1, "disagree": 0}}, "all methods": {"on_each_member's_sign": {"agree": 0, "disagree": 2}, "on_each_pair's_order": {"agree": 1, "disagree": 0}}, "HSE06-D3(BJ) against r²SCAN+rVV10": {"on_each_member's_sign": {"agree": 2, "disagree": 0}, "on_each_pair's_order": {"agree": 1, "disagree": 0}, "mean_difference": 0.035, "mean_absolute_difference_as_percent_of_the_mean_size": 11.7, "mean_absolute_difference_in_changes_between_members_as_percent_of_their_mean_size": 10.0}, "rev-vdW-DF2 against r²SCAN+rVV10": {"on_each_member's_sign": {"agree": 2, "disagree": 0}, "on_each_pair's_order": {"agree": 1, "disagree": 0}, "mean_difference": 0.045, "mean_absolute_difference_as_percent_of_the_mean_size": 15.0, "mean_absolute_difference_in_changes_between_members_as_percent_of_their_mean_size": 10.0}, "ωB97M-V against r²SCAN+rVV10": {"on_each_member's_sign": {"agree": 2, "disagree": 0}, "on_each_pair's_order": {"agree": 1, "disagree": 0}, "mean_difference": -0.015, "mean_absolute_difference_as_percent_of_the_mean_size": 5.0, "mean_absolute_difference_in_changes_between_members_as_percent_of_their_mean_size": 10.0}, "CCSD(T) on a cluster against r²SCAN+rVV10": {"on_each_member's_sign": {"agree": 2, "disagree": 0}, "on_each_pair's_order": {"agree": 1, "disagree": 0}, "mean_difference": 0.01, "mean_absolute_difference_as_percent_of_the_mean_size": 3.3, "mean_absolute_difference_in_changes_between_members_as_percent_of_their_mean_size": 0.0}, "RPBE against r²SCAN+rVV10": {"on_each_member's_sign": {"agree": 0, "disagree": 2}, "on_each_pair's_order": {"agree": 1, "disagree": 0}, "mean_difference": 0.385, "mean_absolute_difference_as_percent_of_the_mean_size": 128.3, "mean_absolute_difference_in_changes_between_members_as_percent_of_their_mean_size": 50.0}}}, {"quantity": "the reaction energy, in eV", "methods_and_checks": ["Plane-wave PAW DFT on slabs in the DFT code, with no zero-point terms. A learned potential proposed the structures, r²SCAN+rVV10 converged them, and any other method is a single point on those. Where 17 saddles from the same search were set against experiments, mostly for small molecules on silicon and metals, r²SCAN+rVV10's energy from the gas was off by 0.38 eV on average (70% of their mean size), and too low in 16. Against seven measured activation energies of eliminations from silanes, halodisilanes and germanes in the gas, r²SCAN+rVV10 with zero-point terms was off by 0.18 eV on average (8%), and missed our mark on the changes between like reactions (0.28 eV off, or about 100% of their mean size). On those molecules ωB97M-V (7%) and CCSD(T) (5%) met our marks. The highest step of one atom's removal didn't predict the measured activation energies of eight whole etches of Si and SiO₂, and missed our mark. Three of those, all by halogens or their atoms, had a stage for which no path to a stable product was found, and the other five were off by 0.8 eV on average (about 80%). RPBE has no dispersion term, so can put a state that dispersion binds, as it does a large adsorbed molecule, far too high. The methods' agreement is therefore also counted without it. A value “on a cluster” is a hybrid's on the slab, corrected to the named method on a cluster that is cut from it, and so isn't independent of that hybrid's."], "members": [{"member": "F", "note": "Its own record lists a doubt.", "r²SCAN+rVV10": -0.44, "CCSD(T) on a cluster": -0.38, "HSE06-D3(BJ)": -0.26, "rev-vdW-DF2": -0.34, "RPBE": 0.13, "ωB97M-V": -0.48}, {"member": "H", "note": "Its own record lists a doubt. It's to the lowest product found. The path's own is -0.06 eV in r²SCAN+rVV10. ", "r²SCAN+rVV10": -0.14, "CCSD(T) on a cluster": -0.1, "HSE06-D3(BJ)": 0.01, "rev-vdW-DF2": -0.09, "RPBE": 0.36, "ωB97M-V": -0.2}], "agreement": {"margin": 0.03, "all methods but CCSD(T) on a cluster and RPBE": {"on_each_member's_sign": {"agree": 1, "disagree": 0, "too_close_to_tell": 1}, "on_each_pair's_order": {"agree": 1, "disagree": 0}}, "all methods": {"on_each_member's_sign": {"agree": 0, "disagree": 2}, "on_each_pair's_order": {"agree": 1, "disagree": 0}}, "HSE06-D3(BJ) against r²SCAN+rVV10": {"on_each_member's_sign": {"agree": 1, "disagree": 0, "too_close_to_tell": 1}, "on_each_pair's_order": {"agree": 1, "disagree": 0}, "mean_difference": 0.165, "mean_absolute_difference_as_percent_of_the_mean_size": 56.9, "mean_absolute_difference_in_changes_between_members_as_percent_of_their_mean_size": 10.0}, "rev-vdW-DF2 against r²SCAN+rVV10": {"on_each_member's_sign": {"agree": 2, "disagree": 0}, "on_each_pair's_order": {"agree": 1, "disagree": 0}, "mean_difference": 0.075, "mean_absolute_difference_as_percent_of_the_mean_size": 25.9, "mean_absolute_difference_in_changes_between_members_as_percent_of_their_mean_size": 16.7}, "ωB97M-V against r²SCAN+rVV10": {"on_each_member's_sign": {"agree": 2, "disagree": 0}, "on_each_pair's_order": {"agree": 1, "disagree": 0}, "mean_difference": -0.05, "mean_absolute_difference_as_percent_of_the_mean_size": 17.2, "mean_absolute_difference_in_changes_between_members_as_percent_of_their_mean_size": 6.7}, "CCSD(T) on a cluster against r²SCAN+rVV10": {"on_each_member's_sign": {"agree": 2, "disagree": 0}, "on_each_pair's_order": {"agree": 1, "disagree": 0}, "mean_difference": 0.05, "mean_absolute_difference_as_percent_of_the_mean_size": 17.2, "mean_absolute_difference_in_changes_between_members_as_percent_of_their_mean_size": 6.7}, "RPBE against r²SCAN+rVV10": {"on_each_member's_sign": {"agree": 0, "disagree": 2}, "on_each_pair's_order": {"agree": 1, "disagree": 0}, "mean_difference": 0.535, "mean_absolute_difference_as_percent_of_the_mean_size": 184.5, "mean_absolute_difference_in_changes_between_members_as_percent_of_their_mean_size": 23.3}}}]}